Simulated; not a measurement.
{"formula": "C4H20Cl4CoN2O4", "space_group": "P-1", "property": "Bader charges", "method": {"name": "r²SCAN+U+rVV10 (U = 2.3 eV on Co), with Bader's analysis of the density", "program": "our DFT code", "known_error": "In our tests on over 100 crystals, our DFT code's and VASP's mean charges of an element differed by 0.01 e in the median, and by about 0.3 e at most, in perchlorates, where our DFT code's match a calculation with all the electrons."}, "notes": ["Sites are numbered by element in the order of the structure's list, and are given only where an element's atoms differ by 0.05 e or more.", "A Bader charge is not an oxidation state: in a salt it's usually smaller, and in an alloy it also counts how the atoms share the space.", "Our own script averages the atoms' charges, and gives any maximum of the density on a bond between two like atoms of a non-metal or metalloid to those atoms.", "The remaining notes are on the crystal's structure and ground state.", "In our tests on oxides, the gap in r²SCAN with a U missed measured ones by 0.5 eV on average, and was about as often too wide as too narrow.", "r²SCAN+U+rVV10 can choose the wrong magnetic order, or give one to a crystal that really has none."], "caution": "The crystal's structure or ground state is in some doubt; see the notes after the results.", "values": {"mean_charges_e": {"N": -1.13, "H": 0.36, "Co": 1.43, "C": 0.38, "O": -1.22, "Cl": -0.75}, "charges_of_unlike_sites_e": {"H1": 0.07, "H2": 0.62, "H3": 0.08, "H4": 0.61, "H5": 0.47, "H6": 0.48, "H7": 0.61, "H8": 0.08, "H9": 0.49, "H10": 0.08, "C1": 0.49, "C2": 0.28}, "mean_basin_volumes_Å3": {"N": 12.3, "H": 3.9, "Co": 9.6, "C": 7.6, "O": 15.0, "Cl": 32.4}}, "structure": {"cell": {"a": 6.227, "b": 6.551, "c": 8.347, "alpha": 83.02, "beta": 86.02, "gamma": 85.74}, "sites": [["N", "2i", 0.309, 0.2568, 0.4266], ["H", "2i", 0.0384, 0.4988, 0.2283], ["H", "2i", 0.0893, 0.8061, 0.73], ["H", "2i", 0.1715, 0.4367, 0.0446], ["H", "2i", 0.2146, 0.8024, 0.2349], ["H", "2i", 0.2205, 0.3689, 0.4829], ["H", "2i", 0.231, 0.1225, 0.4505], ["H", "2i", 0.3941, 0.8466, 0.1013], ["H", "2i", 0.4362, 0.1948, 0.1978], ["H", "2i", 0.4567, 0.2344, 0.4787], ["H", "2i", 0.4435, 0.4549, 0.2367], ["Co", "1a", 0, 0, 0], ["C", "2i", 0.1348, 0.3788, 0.1706], ["C", "2i", 0.3449, 0.3221, 0.25], ["O", "2i", 0.0086, 0.2046, 0.173], ["O", "2i", 0.2417, 0.8181, 0.1172], ["Cl", "2i", 0.2088, 0.7504, 0.4907], ["Cl", "2i", 0.277, 0.1623, 0.8174]], "relaxed_in": "r²SCAN+U+rVV10 (U = 2.3 eV on Co)", "starting_structure": "a measured one from the Crystallography Open Database"}, "ground_state": {"method": "r²SCAN+U+rVV10", "program": "our DFT code", "energy_above_hull_meV_per_atom": 79, "magnetic_order": "ferromagnetic", "kind_of_order_is_decided_in_this_method": false}, "notes_on_the_results": {"notes": ["The remaining notes are on the crystal's structure and ground state.", "The magnetic order is undecided, since the lowest states are too close to rank with confidence.", "The gap depends on the order: in r²SCAN+U+rVV10 and on the same k-points, another state, with opposed spins and no net moment, has a gap that is 0.10 eV wider."]}, "run_times": {"this_property": ["Our DFT code, r²SCAN+U+rVV10 single point with Bader charges (35 atoms, 120 k-points, spin-polarised): 58 s on 16 vCPUs (AMD EPYC)."]}}